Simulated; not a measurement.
{"material": "amorphous Nb₀.₈Zr₀.₂O₂.₄ on monolayer WSe₂", "family": "amorphous insulators on monolayer channels", "design": {"channel": "WSe2", "host": "Nb", "guest": "Zr", "share": 0.2, "nitrogen": 0}, "what": "one periodic stack of amorphous Nb₀.₈Zr₀.₂O₂.₄ and monolayer WSe₂, with two interfaces", "formula": "Nb28W12Zr7H8O88Se24", "method": "A stack is periodic, with one perfect trigonal prismatic sheet of 12 formula units between the two faces of a film of the insulator. The film was melted and quenched alone by the learned potential PET-MAD, with every mass set to 25 u, and four hydrogens on each face, which extra anions balance (two H₂O in an oxide). Restraints kept it within 21 Å, the anions apart, and each hydrogen on an anion near its face. That potential, with D3's dispersion, laid the sheet on the film and set the stack's height. Then r²SCAN+rVV10 relaxed its atoms for up to about eight steps at Γ, and r²SCAN at one other k-point lined up the sheet and the film's middle by the potentials at their atoms. The insulator's edges are medians over 6 cells of the glass alone, which PET-MAD quenched and r²SCAN relaxed. They are from PBE0 with 1/ε∞ of exact exchange, in one snapshot of PET-MAD's zero-point and 300 K vibrations. The sheet is cut from the 2H crystal, as r²SCAN+rVV10 relaxes that. Its edges are the free sheet's in HSE06, each moved as spin–orbit coupling moves r²SCAN's. The code is our DFT code, but for the crystal, the spin–orbit shifts and the glass's ε∞, which are VASP's.", "check_against_measurements": {"summary": "This method failed its check, against 20 barriers for holes by photoemission on MoS₂ and WS₂ of one or more layers. A change of insulator was 1.31 eV off (root mean square), where 0.5 was allowed and predicting no change gives 1.28. The values were 1.0 eV off, and the worst, one each of TiO₂ and ZnO, 2.5 eV. Three changes of channel on silica were 0.95 eV off, against 0.57. Six conduction edges by internal photoemission were from 0.4 eV too low to 1.4 eV too high. These figures are from before hydrogen was tethered to the anions in the melt. The channel's gap, which the barrier for electrons subtracts, is unchecked, as are the density, the permittivity and the bonds.", "properties": {}}, "caveats": ["The barriers rest on the dipoles of the film's faces, which the potential and the assumed amount of hydrogen set, and the standard errors leave that out. The potential feels no long-range field, and nothing keeps a film unpolarised. So a stack's barriers are for the film's middle, between faces whose own can differ by 2 eV. An insulator that is grown on a sheet may meet it quite differently, and its screening of the sheet's gap isn't included.", "A stack has a gap if r²SCAN gives it over 0.3 eV at its one k-point. The others are averaged in, and the mean is unsound if they are the majority.", "By our own rule, a cell is partly crystallised if its cations' strongest Bragg peak is over half a perfect crystal's. Glassy ones have 0.15 to 0.4 of it, and some lie between.", "The hybrid's gaps of these glasses can miss those of real films by about 2 eV either way. Silica's is 9.9 eV against a measured 8.9 (Afanas'ev and Stesmans, 2000).", "The quick quench leaves defects in some films, such as molecules of water, or silicon with under four anions."], "this_stack": {"electron_barrier_ev": -0.043, "hole_barrier_ev": 3.4, "r2scan_gap_at_one_k_point_ev": 1.496}, "mean_of_all_stacks": {"electron_barrier_ev": -0.336, "hole_barrier_ev": 3.692, "percent_with_a_gap": 93.75}, "partly_crystallised": false, "strongest_bragg_peak_of_the_cations": 0.223, "closest_pair_across_without_hydrogen": {"atoms": "Se–O", "angstrom": 3.05}, "hydrogens_on_no_anion": 0, "oxygens_with_two_or_more_hydrogens": 2, "quench_ps": 13.8, "structure_from_learned_potential": {"lattice_angstrom": [[11.424, 0.0, 0.0], [-5.712, 9.894, 0.0], [0.0, 0.0, 24.72]], "sites_fractional": [["W", 0.1692, 0.6765, 0.07], ["Se", 0.8362, 0.3403, 0.003], ["Se", 0.8346, 0.3401, 0.1379], ["W", 0.3354, 0.0069, 0.0701], ["Se", 0.002, 0.6735, 0.0029], ["Se", 0.0017, 0.6735, 0.1378], ["W", 0.1688, 0.1729, 0.0709], ["Se", 0.8353, 0.8398, 0.0033], ["Se", 0.8351, 0.8388, 0.1383], ["W", 0.337, 0.507, 0.0707], ["Se", 0.0001, 0.1721, 0.0051], ["Se", 0.0017, 0.1731, 0.1381], ["W", 0.5023, 0.8404, 0.0705], ["Se", 0.1696, 0.507, 0.0046], ["Se", 0.169, 0.5104, 0.136], ["W", 0.5019, 0.3398, 0.0701], ["Se", 0.1682, 0.0069, 0.003], ["Se", 0.1688, 0.0063, 0.1378], ["W", 0.6687, 0.673, 0.0706], ["Se", 0.3346, 0.3395, 0.0032], ["Se", 0.336, 0.3396, 0.1377], ["W", 0.8337, 0.005, 0.0714], ["Se", 0.5022, 0.6731, 0.0032], ["Se", 0.5026, 0.6739, 0.138], ["W", 0.6687, 0.1731, 0.0705], ["Se", 0.3365, 0.8411, 0.0026], ["Se", 0.3358, 0.8413, 0.1377], ["W", 0.8354, 0.5068, 0.0702], ["Se", 0.5027, 0.1735, 0.0027], ["Se", 0.5019, 0.1732, 0.1374], ["W", 0.002, 0.8396, 0.0705], ["Se", 0.669, 0.5067, 0.0029], ["Se", 0.6684, 0.506, 0.1375], ["W", 0.0007, 0.3398, 0.071], ["Se", 0.6693, 0.0065, 0.0033], ["Se", 0.6677, 0.0065, 0.1383], ["Nb", 0.9396, 0.9073, 0.7628], ["O", 0.8391, 0.1939, 0.4124], ["O", 0.323, 0.893, 0.7491], ["Zr", 0.2922, 0.4458, 0.6985], ["Zr", 0.1704, 0.1881, 0.8032], ["O", 0.6734, 0.6986, 0.3128], ["Nb", 0.9709, 0.325, 0.7377], ["Nb", 0.7562, 0.6072, 0.3452], ["O", 0.3623, 0.3123, 0.2851], ["O", 0.7285, 0.5354, 0.4909], ["Zr", 0.5102, 0.8276, 0.482], ["O", 0.199, 0.5524, 0.7361], ["Nb", 0.1648, 0.6097, 0.4513], ["O", 0.4744, 0.2387, 0.3773], ["O", 0.3375, 0.3336, 0.6456], ["O", 0.9246, 0.6736, 0.5943], ["Nb", 0.7347, 0.1323, 0.4763], ["O", 0.5538, 0.8872, 0.7186], ["O", 0.9108, 0.6117, 0.8819], ["O", 0.2153, 0.4864, 0.4285], ["O", 0.476, 0.1687, 0.2779], ["O", 0.3318, 0.0432, 0.4637], ["O", 0.1117, 0.2238, 0.8913], ["O", 0.1404, 0.1433, 0.3018], ["O", 0.8288, 0.0614, 0.3013], ["O", 0.1213, 0.3433, 0.7991], ["O", 0.968, 0.4649, 0.5804], ["O", 0.9095, 0.4009, 0.6854], ["O", 0.9433, 0.8888, 0.4984], ["O", 0.2216, 0.9495, 0.6626], ["O", 0.2513, 0.2948, 0.3898], ["O", 0.9732, 0.7583, 0.7726], ["O", 0.7503, 0.5283, 0.6904], ["O", 0.6272, 0.1084, 0.3403], ["O", 0.8249, 0.1544, 0.7454], ["Nb", 0.8666, 0.5178, 0.6425], ["O", 0.4075, 0.4058, 0.4808], ["O", 0.8672, 0.9635, 0.7082], ["O", 0.7316, 0.4155, 0.5887], ["O", 0.0827, 0.7844, 0.4362], ["O", 0.7935, 0.3159, 0.2926], ["O", 0.3456, 0.6101, 0.8423], ["O", 0.9661, 0.1741, 0.5948], ["O", 0.8171, 0.7209, 0.4084], ["O", 0.1758, 0.9187, 0.2863], ["O", 0.7456, 0.7638, 0.7785], ["O", 0.4506, 0.7385, 0.4014], ["O", 0.6365, 0.1039, 0.6696], ["Nb", 0.2864, 0.6463, 0.5941], ["O", 0.0871, 0.2895, 0.6993], ["O", 0.417, 0.6143, 0.6481], ["O", 0.5545, 0.5324, 0.3891], ["O", 0.6545, 0.4593, 0.2869], ["O", 0.1555, 0.6568, 0.375], ["O", 0.0461, 0.2994, 0.4919], ["O", 0.0112, 0.9413, 0.6113], ["O", 0.1904, 0.7341, 0.5837], ["Nb", 0.1477, 0.9711, 0.4641], ["Nb", 0.504, 0.6474, 0.3502], ["O", 0.9804, 0.0188, 0.8214], ["Nb", 0.0447, 0.3478, 0.5658], ["O", 0.5338, 0.5193, 0.5821], ["Zr", 0.558, 0.3709, 0.4419], ["Nb", 0.1234, 0.8007, 0.3598], ["Nb", 0.7183, 0.0047, 0.6924], ["O", 0.4345, 0.1429, 0.704], ["O", 0.6086, 0.9745, 0.4233], ["O", 0.1323, 0.6711, 0.8073], ["Nb", 0.6258, 0.2959, 0.3167], ["O", 0.1285, 0.0417, 0.738], ["Nb", 0.3983, 0.3424, 0.5672], ["O", 0.1764, 0.4662, 0.6252], ["O", 0.7798, 0.0118, 0.5067], ["O", 0.1603, 0.9896, 0.3832], ["O", 0.1468, 0.1361, 0.4704], ["Nb", 0.1928, 0.7206, 0.7283], ["O", 0.5518, 0.025, 0.5118], ["Zr", 0.4029, 0.0624, 0.5418], ["Nb", 0.8441, 0.2009, 0.3339], ["O", 0.2992, 0.2797, 0.7398], ["Nb", 0.5044, 0.9251, 0.3564], ["Nb", 0.8218, 0.4283, 0.5217], ["O", 0.4875, 0.2666, 0.5213], ["O", 0.1859, 0.9333, 0.5421], ["O", 0.3455, 0.1611, 0.6008], ["O", 0.304, 0.1783, 0.8486], ["O", 0.6269, 0.7384, 0.4693], ["O", 0.3121, 0.7711, 0.4765], ["O", 0.0894, 0.4544, 0.8944], ["O", 0.0399, 0.3259, 0.3295], ["Nb", 0.1573, 0.5175, 0.8306], ["Nb", 0.914, 0.5883, 0.8137], ["O", 0.835, 0.2624, 0.5333], ["Nb", 0.7766, 0.7243, 0.4825], ["O", 0.4795, 0.5291, 0.7445], ["O", 0.2063, 0.5428, 0.5289], ["O", 0.3373, 0.9189, 0.3522], ["Nb", 0.287, 0.1491, 0.6826], ["Nb", 0.5939, 0.6998, 0.6125], ["O", 0.4709, 0.7453, 0.5611], ["O", 0.1766, 0.39, 0.2387], ["O", 0.9475, 0.4336, 0.7976], ["Nb", 0.4408, 0.9708, 0.6821], ["O", 0.7182, 0.4385, 0.3821], ["O", 0.9476, 0.6954, 0.3266], ["Zr", 0.3053, 0.1183, 0.323], ["O", 0.5253, 0.8176, 0.3072], ["O", 0.4293, 0.9726, 0.608], ["O", 0.7117, 0.9207, 0.6215], ["O", 0.7264, 0.5157, 0.7947], ["O", 0.2289, 0.3233, 0.5501], ["Nb", 0.2155, 0.3285, 0.4651], ["O", 0.6787, 0.6981, 0.674], ["O", 0.0496, 0.6835, 0.6785], ["O", 0.7436, 0.7605, 0.5613], ["O", 0.9825, 0.5291, 0.4767], ["Nb", 0.6608, 0.598, 0.7433], ["Zr", 0.8793, 0.9742, 0.5705], ["O", 0.6918, 0.2956, 0.4703], ["Nb", 0.0943, 0.8332, 0.6087], ["Nb", 0.2006, 0.3199, 0.3211], ["O", 0.3504, 0.5233, 0.3163], ["O", 0.319, 0.7636, 0.6689], ["H", 0.0975, 0.9164, 0.2701], ["H", 0.4557, 0.3842, 0.2822], ["H", 0.1011, 0.4058, 0.241], ["H", 0.2557, 0.4781, 0.2334], ["H", 0.3056, 0.18, 0.8874], ["H", 0.0947, 0.3002, 0.8952], ["H", 0.4212, 0.6439, 0.8663], ["H", 0.0269, 0.1436, 0.8994]]}, "structure_after_r2scan": {"lattice_angstrom": [[11.424, 0.0, 0.0], [-5.712, 9.894, 0.0], [0.0, 0.0, 24.72]], "sites_fractional": [["W", 0.1548, 0.7496, 0.0807], ["Se", 0.8215, 0.415, 0.0125], ["Se", 0.8211, 0.4146, 0.1481], ["W", 0.3219, 0.0817, 0.0807], ["Se", 0.9881, 0.7486, 0.013], ["Se", 0.9874, 0.748, 0.1485], ["W", 0.1543, 0.248, 0.0804], ["Se", 0.8215, 0.9144, 0.0128], ["Se", 0.8201, 0.9142, 0.1484], ["W", 0.3213, 0.5818, 0.08], ["Se", 0.9874, 0.2476, 0.0129], ["Se", 0.9857, 0.2461, 0.1473], ["W", 0.4877, 0.9148, 0.0805], ["Se", 0.1541, 0.5828, 0.013], ["Se", 0.1542, 0.5825, 0.1475], ["W", 0.4892, 0.4153, 0.0796], ["Se", 0.1541, 0.0805, 0.0134], ["Se", 0.1548, 0.0817, 0.1484], ["W", 0.6547, 0.7479, 0.0802], ["Se", 0.3209, 0.4149, 0.0124], ["Se", 0.3237, 0.4152, 0.1467], ["W", 0.8201, 0.0801, 0.0803], ["Se", 0.4878, 0.7482, 0.0127], ["Se", 0.488, 0.7479, 0.1479], ["W", 0.655, 0.2483, 0.0803], ["Se", 0.3211, 0.915, 0.013], ["Se", 0.3222, 0.9158, 0.1485], ["W", 0.8215, 0.5813, 0.0804], ["Se", 0.4882, 0.2476, 0.0125], ["Se", 0.489, 0.2495, 0.1477], ["W", 0.9872, 0.9143, 0.0809], ["Se", 0.6559, 0.5821, 0.0123], ["Se", 0.6546, 0.5813, 0.1479], ["W", 0.9873, 0.4146, 0.0802], ["Se", 0.6541, 0.0811, 0.0128], ["Se", 0.6543, 0.0814, 0.1482], ["Nb", 0.9436, 0.8764, 0.7579], ["O", 0.8371, 0.164, 0.4114], ["O", 0.3099, 0.8663, 0.7477], ["Zr", 0.2896, 0.4244, 0.6963], ["Zr", 0.169, 0.1561, 0.801], ["O", 0.6859, 0.6831, 0.3113], ["Nb", 0.9732, 0.3047, 0.7374], ["Nb", 0.764, 0.5867, 0.3425], ["O", 0.363, 0.2943, 0.2778], ["O", 0.7311, 0.5135, 0.4885], ["Zr", 0.5208, 0.8106, 0.4802], ["O", 0.1843, 0.526, 0.7325], ["Nb", 0.1736, 0.5954, 0.4494], ["O", 0.4781, 0.2202, 0.3742], ["O", 0.335, 0.3124, 0.6424], ["O", 0.9251, 0.6425, 0.5815], ["Nb", 0.7346, 0.1144, 0.4751], ["O", 0.5448, 0.8608, 0.7156], ["O", 0.9101, 0.5902, 0.8787], ["O", 0.2299, 0.4761, 0.4269], ["O", 0.4805, 0.152, 0.2755], ["O", 0.3349, 0.0227, 0.4611], ["O", 0.1398, 0.2089, 0.8887], ["O", 0.1431, 0.1321, 0.299], ["O", 0.836, 0.0428, 0.2993], ["O", 0.1218, 0.3152, 0.7967], ["O", 0.9735, 0.4421, 0.5801], ["O", 0.9111, 0.3874, 0.687], ["O", 0.9457, 0.8706, 0.4962], ["O", 0.2227, 0.926, 0.6574], ["O", 0.2647, 0.2854, 0.385], ["O", 0.995, 0.7264, 0.7629], ["O", 0.7452, 0.5012, 0.6827], ["O", 0.6311, 0.0887, 0.3373], ["O", 0.8229, 0.1354, 0.7427], ["Nb", 0.8716, 0.4949, 0.6388], ["O", 0.4153, 0.3894, 0.4782], ["O", 0.8602, 0.9388, 0.7115], ["O", 0.7332, 0.3869, 0.585], ["O", 0.0881, 0.7684, 0.4334], ["O", 0.801, 0.2977, 0.2916], ["O", 0.359, 0.5866, 0.8267], ["O", 0.9755, 0.1543, 0.5897], ["O", 0.8242, 0.6987, 0.4071], ["O", 0.1807, 0.9043, 0.2832], ["O", 0.7598, 0.7268, 0.7764], ["O", 0.4615, 0.7236, 0.3989], ["O", 0.6324, 0.08, 0.6685], ["Nb", 0.2899, 0.6296, 0.5935], ["O", 0.0835, 0.2682, 0.6957], ["O", 0.4204, 0.5984, 0.6474], ["O", 0.5646, 0.5143, 0.3865], ["O", 0.6624, 0.4418, 0.285], ["O", 0.163, 0.6414, 0.3736], ["O", 0.0557, 0.2857, 0.4867], ["O", 0.0015, 0.9073, 0.6102], ["O", 0.1979, 0.7205, 0.5777], ["Nb", 0.1507, 0.9534, 0.4613], ["Nb", 0.5156, 0.6316, 0.348], ["O", 0.9847, 0.9822, 0.8179], ["Nb", 0.0527, 0.3288, 0.5613], ["O", 0.5372, 0.4996, 0.5814], ["Zr", 0.5624, 0.3505, 0.4391], ["Nb", 0.1312, 0.7859, 0.3567], ["Nb", 0.7127, 0.9817, 0.6918], ["O", 0.4314, 0.1186, 0.7025], ["O", 0.6011, 0.9609, 0.4226], ["O", 0.136, 0.6449, 0.8085], ["Nb", 0.6311, 0.2767, 0.3145], ["O", 0.1262, 0.014, 0.7311], ["Nb", 0.402, 0.3234, 0.5652], ["O", 0.1825, 0.4468, 0.6226], ["O", 0.7691, 0.9836, 0.5057], ["O", 0.1671, 0.9726, 0.3797], ["O", 0.151, 0.1196, 0.4641], ["Nb", 0.1744, 0.6986, 0.7293], ["O", 0.554, 0.0077, 0.5116], ["Zr", 0.4032, 0.0402, 0.5393], ["Nb", 0.8474, 0.1793, 0.3327], ["O", 0.2909, 0.2534, 0.7358], ["Nb", 0.5084, 0.9055, 0.3534], ["Nb", 0.8292, 0.4128, 0.5197], ["O", 0.4877, 0.2444, 0.5184], ["O", 0.186, 0.9192, 0.5394], ["O", 0.3524, 0.1431, 0.5988], ["O", 0.2997, 0.1253, 0.8367], ["O", 0.6322, 0.7171, 0.4654], ["O", 0.3208, 0.7548, 0.4743], ["O", 0.1272, 0.4441, 0.896], ["O", 0.0423, 0.3033, 0.3346], ["Nb", 0.167, 0.4934, 0.829], ["Nb", 0.9168, 0.5584, 0.8117], ["O", 0.8471, 0.2472, 0.5291], ["Nb", 0.7815, 0.7031, 0.4805], ["O", 0.4827, 0.4989, 0.7396], ["O", 0.2114, 0.5246, 0.5279], ["O", 0.3409, 0.897, 0.3483], ["Nb", 0.2864, 0.1261, 0.679], ["Nb", 0.5964, 0.6805, 0.6118], ["O", 0.473, 0.726, 0.5595], ["O", 0.1599, 0.4038, 0.2463], ["O", 0.9525, 0.4052, 0.8015], ["Nb", 0.4314, 0.9423, 0.6795], ["O", 0.725, 0.4171, 0.38], ["O", 0.9549, 0.6768, 0.3242], ["Zr", 0.3087, 0.1058, 0.3187], ["O", 0.5346, 0.7995, 0.305], ["O", 0.4306, 0.9463, 0.606], ["O", 0.7151, 0.9011, 0.6209], ["O", 0.7317, 0.4801, 0.7881], ["O", 0.2333, 0.3031, 0.5458], ["Nb", 0.2254, 0.3135, 0.4603], ["O", 0.6826, 0.6785, 0.6725], ["O", 0.0435, 0.6621, 0.668], ["O", 0.742, 0.7402, 0.5582], ["O", 0.9917, 0.515, 0.4762], ["Nb", 0.6633, 0.5639, 0.7388], ["Zr", 0.8794, 0.9526, 0.5679], ["O", 0.6965, 0.2766, 0.4688], ["Nb", 0.0895, 0.8037, 0.6034], ["Nb", 0.2052, 0.3093, 0.3171], ["O", 0.3645, 0.5075, 0.3139], ["O", 0.3045, 0.7359, 0.6686], ["H", 0.1019, 0.8961, 0.2649], ["H", 0.4551, 0.3671, 0.2723], ["H", 0.0835, 0.4179, 0.2512], ["H", 0.2332, 0.4867, 0.2313], ["H", 0.3551, 0.139, 0.8679], ["H", 0.1182, 0.2806, 0.8968], ["H", 0.4266, 0.6102, 0.8542], ["H", 0.0922, 0.1371, 0.9147]]}, "definitions": "The barrier for holes is the channel's valence edge less the insulator's, and that for electrons is the insulator's conduction edge less the channel's. By our own rule, the glass's valence edge passes over one filled level for every 20 anions, which in oxides usually puts it 0.2 to 0.7 eV under the highest, and with nitrogen can put it further. Its conduction edge passes over up to as many empty levels that are spread over fewer than ten atoms.", "run_times": ["r²SCAN and HSE06 on the channel in our DFT code, 2 runs (3 to 12 atoms): 24 to 45 s each on 16 vCPUs (AMD EPYC, Intel Xeon).", "melt, quench and vibrations of the glass with PET-MAD, 6 runs (102 atoms): 2,192 to 2,818 s each on 4 vCPUs (AMD EPYC).", "r²SCAN relaxation of the glass in our DFT code, 6 runs (102 atoms): 332 to 921 s each on 16 vCPUs (AMD EPYC, Intel Xeon).", "levels of the glass in our DFT code, once with HSE06 and twice with dielectric-dependent PBE0, 6 runs (102 atoms): 300 to 539 s each on 16 vCPUs (AMD EPYC).", "melt and quench of the film with PET-MAD, 16 runs (131 atoms): 1,866 to 2,802 s each on 4 vCPUs (AMD EPYC).", "relaxation of the sheet on the film with PET-MAD and D3, 16 runs (167 atoms): 266 to 1,051 s each on 4 vCPUs (AMD EPYC).", "r²SCAN+rVV10 relaxation of the stack in our DFT code, 16 runs (167 atoms): 84 to 233 s each on 16 vCPUs (AMD EPYC, Intel Xeon)."]}